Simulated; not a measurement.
{"formula": "Li4Sc3GaS8", "space_group": "R-3m", "property": "relaxed structure and formation energy", "method": {"name": "r²SCAN", "program": "dft", "known_error": "On compounds other than oxides and halides in our tests, it missed measured formation enthalpies by 0.06 eV per atom and volumes by 1.6% on average. Its competing phases and elements may have used any of our builds. Put on one zero, their energies agreed within 0.13 meV per atom in nine of ten, but about one magnetic run in fifty ended in another state."}, "notes": ["A learned potential took the relaxation's first steps, and DFT finished it. No distortion of lower symmetry was looked for, except any that an order of spins or orbitals brings, so the crystal may be unstable against one.", "The hull is built from a list of measured and predicted phases of these elements, in the same method. Most of those were relaxed by a learned potential and then loosely by DFT, which in a few left the potential's cell as it was.", "In our tests the cohesive energies of 22 transition metals missed by 0.4 eV per atom on average, and a compound carries its elements' errors in proportion.", "A label such as Li1 counts that element's sites, in the structure's order.", "The formation energy is relative to bcc Li, hcp Sc (ferromagnetic in r²SCAN, unlike the real metal; the moments lower that metal by about 40 meV per Sc atom), α-Ga and orthorhombic S₈.", "Our list of phases has no other structure of this formula, so none was compared.", "The gap in r²SCAN is typically 20 to 30% too narrow, by our tests."], "caution": "Some of these results are doubtful; see the notes after them.", "structure": {"cell": {"a": 7.317, "c": 18.224}, "sites": [["Li", "3a", 0, 0, 0], ["Li", "9e", 0.5, 0, 0], ["Sc", "9d", 0.5, 0, 0.5], ["Ga", "3b", 0, 0, 0.5], ["S", "6c", 0, 0, 0.2466], ["S", "18h", 0.1619, 0.8381, 0.5788]], "relaxed_in": "r²SCAN", "before_relaxation": {"source": "a calculated one from the Alexandria database", "space_group": "R-3m", "cell": {"a": 7.337, "c": 18.268}, "sites": [["Li", "3a", 0, 0, 0], ["Li", "9e", 0.5, 0, 0], ["Sc", "9d", 0.5, 0, 0.5], ["Ga", "3b", 0, 0, 0.5], ["S", "6c", 0, 0, 0.2468], ["S", "18h", 0.1625, 0.8375, 0.5792]]}}, "values": {"formation_energy_eV_per_atom": -1.752, "energy_above_hull_meV_per_atom": 64, "cohesive_energy_eV_per_atom": 4.56, "band_gap_eV": 1.12, "density_g_per_cm3": 2.88, "volume_Å3_per_atom": 17.6, "magnetic_order": "none", "dimensions_of_bonding": 3, "is_polar": false, "nearest_neighbours_Å": {"Ga–S": 2.5, "Sc–S": 2.57, "Li–S": 2.63}, "neighbours": {"Li1": "6 S at 2.70 Å [LiS₆ octahedron]", "Li2": "6 S (4 at 2.63 and 2 at 2.64 Å) [LiS₆ octahedron, angles 85 to 95°]", "Sc": "6 S (2 at 2.57 and 4 at 2.58 Å) [ScS₆ octahedron, angles 86 to 94°]", "Ga": "6 S at 2.50 Å [GaS₆ octahedron]", "S1": "3 Sc at 2.57 Å and 3 Li at 2.64 Å", "S2": "1 Ga at 2.50 Å, 2 Sc at 2.58 Å and 3 Li (2 at 2.63 and 1 at 2.70 Å)"}, "shortest_distances_of_other_pairs_Å": {"Li–Li": 3.66, "Sc–Sc": 3.66, "Sc–Ga": 3.66, "Li–Sc": 3.7, "Li–Ga": 3.7}, "lowest_mixture_of_other_formulas": [{"formula": "LiScS2", "space_group": "R-3m", "share_of_atoms": 0.75, "formation_energy_eV_per_atom": -2.023, "structure_is_from": "the Materials Project"}, {"formula": "LiGaS2", "space_group": "Pna2_1", "share_of_atoms": 0.25, "formation_energy_eV_per_atom": -1.193, "structure_is_from": "the Materials Project"}], "energy_above_that_mixture_meV_per_atom": 64}, "notes_on_the_results": {"notes": ["Through its 6 S, Li1 shares edges with 6 Li and 6 Sc, and corners with 6 Ga. Through its 6 S, Li2 shares edges with 6 Li, 4 Sc and 2 Ga, and corners with 6 Sc. Through its 6 S, Sc shares edges with 6 Li, 4 Sc and 2 Ga, and corners with 6 Li. Through its 6 S, Ga shares edges with 6 Li and 6 Sc, and corners with 6 Li.", "No moments survive from a start with parallel spins.", "Whether the band gap is direct is left open, since the calculated cell is nearly 4 copies of a smaller one, whose bands it folds together."]}, "run_times": {"relaxation_and_ground_state": ["The learned potential PET-MAD, first guess at the structure, which DFT may not use (16 atoms): 15 s on 4 vCPUs (AMD EPYC).", "r²SCAN single point, 2 runs (16 atoms): 12 s (50 k-points, spin-polarised) and 13 s (5×5×5 k-mesh) on 4 vCPUs (Intel Xeon).", "r²SCAN relaxation (16 atoms, 50 k-points, 4 steps): 14 s on 4 vCPUs (Intel Xeon).", "r²SCAN single point with band energies, 2 runs (16 atoms, 50 k-points): 9 s (bands at 3 k-points) and 16 s (bands at 32 k-points) on 4 vCPUs (Intel Xeon).", "Together these used 5.3 vCPU-minutes."]}}